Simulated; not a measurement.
{"formula": "CeNpS4", "space_group": "P4/mmm", "property": "Bader charges", "method": {"name": "r²SCAN, with Bader's analysis of the density", "program": "our DFT code", "known_error": "In our tests on over 100 crystals, our DFT code's and VASP's mean charges of an element differed by 0.01 e in the median, and by about 0.3 e at most, in perchlorates, where our DFT code's match a calculation with all the electrons."}, "notes": ["A Bader charge is not an oxidation state: in a salt it's usually smaller, and in an alloy it also counts how the atoms share the space.", "Our own script averages the atoms' charges, and gives any maximum of the density on a bond between two like atoms of a non-metal or metalloid to those atoms.", "The values leave out spin–orbit coupling.", "The remaining notes are on the crystal's structure and ground state.", "r²SCAN leaves the 4f electron of trivalent Ce at the Fermi level, which can make an insulator a metal. A partly filled 4f shell has several states in r²SCAN, and a calculation can end in one that is up to 0.1 eV per atom above the lowest.", "A partly filled 5f shell has several states in r²SCAN, and a calculation can end in one that is up to 0.1 eV per atom above the lowest, with another gap and another ranking of the magnetic orders.", "The ground state's moments on neptunium are the spins alone, without the orbital moments that spin–orbit coupling brings. The real moments on neptunium, and their order, may be quite different, or they may vanish.", "r²SCAN puts the filled 5f levels of neptunium too high and the empty ones too low, so the real gap may be much wider than r²SCAN's.", "With spin–orbit coupling a gap in r²SCAN is usually too narrow, so it needn't be nearer the real one than the gap without.", "r²SCAN can choose the wrong magnetic order, or give one to a crystal that really has none."], "caution": "The crystal's structure or ground state is in some doubt; see the notes after the results.", "structure": {"cell": {"a": 4.613, "c": 6.532}, "sites": [["Ce", "1a", 0, 0, 0], ["Np", "1d", 0.5, 0.5, 0.5], ["S", "4i", 0, 0.5, 0.2538]], "relaxed_in": "r²SCAN", "starting_structure": "a calculated one from the Alexandria database"}, "values": {"mean_charges_e": {"Ce": 1.99, "Np": 2.08, "S": -1.02}, "mean_basin_volumes_Å3": {"Ce": 18.2, "Np": 18.7, "S": 25.5}}, "ground_state": {"method": "r²SCAN", "program": "our DFT code", "energy_above_hull_meV_per_atom": 49, "magnetic_order": "antiferromagnetic", "kind_of_order_is_decided_in_this_method": false}, "notes_on_the_results": {"notes": ["The remaining notes are on the crystal's structure and ground state.", "The magnetic order is undecided, since the lowest states are too close to rank with confidence.", "The gap depends on the order: in r²SCAN and on the same k-points, another state, with a net moment of 3.0 μB per formula unit, has a gap that is 0.09 eV narrower.", "Its Ce comes out tetravalent, with no moment, which is doubtful in a compound without N, O, F or Cl: in our tests Ce was trivalent in all 30 such compounds that had a gap and a measured structure, though most of their formulas ask for that. So the real crystal, if it exists, may have moments on Ce, and then a narrower gap or none, whatever the method's usual error."]}, "run_times": {"this_property": ["Our DFT code, r²SCAN single point with Bader charges (12 atoms, 128 k-points, spin-polarised): 55 s on 4 vCPUs (Intel Xeon)."]}}